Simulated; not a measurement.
{"series": "The Σ7 (321)[-111] symmetric tilt boundary in rock salt crystals", "what_changes": "the crystal", "about": "These values are gathered from the members' own records, and the series may have further members that aren't given here. A pair of members is compared in the methods that have both. The methods disagree on it if two put it in opposite orders, each by more than any stated margin, and it's otherwise too close to tell if one is within that margin. Signs are counted likewise. A percentage is null where the mean size is within the margin. Agreement between methods doesn't show that they're right.", "quantities": [{"quantity": "the boundary's energy, in J/m²", "methods_and_checks": [{"for": ["HfN", "TiC", "TiN", "ZrN"], "about": "DFT at 0 K in the DFT code, on the lowest form that a search with potentials found, but for any that was set aside. r²SCAN relaxed it, and PBEsol and RPBE are single points, scaled to their own bulk volumes. The boundary has the crystal's own composition. The parted faces keep the boundary's repeat, with no larger reconstruction, and may keep part of the boundary. A larger repeat or a further search may find a weaker cut. Our energies of conducting compounds' boundaries have no lab check, as we found no usable measurement."}, {"for": ["MgO"], "about": "DFT at 0 K in the DFT code, on the lowest form that a search with potentials found, but for any that was set aside. r²SCAN relaxed it, and HSE06 and PBEsol are single points, scaled to their own bulk volumes. The boundary has the crystal's own composition. The parted faces keep the boundary's repeat, with no larger reconstruction, and may keep part of the boundary. A larger repeat or a further search may find a weaker cut. Too few measurements could be compared to pass or fail our energies of oxides' boundaries. The mean error of r²SCAN was 0.83 J/m² for 2 loosely measured polycrystals, MgO and Al₂O₃ (45% of their size). Two or three ordered boundaries stood for each."}, {"for": ["TaC"], "about": "DFT at 0 K in the DFT code, on the lowest form that a search with potentials found, but for any that was set aside. r²SCAN relaxed it, and PBEsol and RPBE are single points, scaled to their own bulk volumes. The boundary has the crystal's own composition. The parted faces keep the boundary's repeat, or a small multiple of it, with no larger reconstruction, and may keep part of the boundary. A larger repeat or a further search may find a weaker cut. Our energies of conducting compounds' boundaries have no lab check, as we found no usable measurement."}], "members": [{"member": "HfN", "r²SCAN": 2.024, "PBEsol": 2.352, "RPBE": 1.767}, {"member": "MgO", "r²SCAN": 2.568, "HSE06": 2.525, "PBEsol": 2.4}, {"member": "TaC", "r²SCAN": 2.461, "PBEsol": 2.64, "RPBE": 2.223}, {"member": "TiC", "r²SCAN": 2.554, "PBEsol": 2.5, "RPBE": 2.176}, {"member": "TiN", "r²SCAN": 2.45, "PBEsol": 2.554, "RPBE": 2.13}, {"member": "ZrN", "r²SCAN": 2.293, "PBEsol": 2.509, "RPBE": 2.087}], "agreement": {"margin": 0.02, "all methods": {"on_each_member's_sign": {"agree": 6, "disagree": 0}, "on_each_pair's_order": {"agree": 7, "disagree": 5, "too_close_to_tell": 3}}, "PBEsol against r²SCAN": {"on_each_member's_sign": {"agree": 6, "disagree": 0}, "on_each_pair's_order": {"agree": 7, "disagree": 5, "too_close_to_tell": 3}, "mean_difference": 0.101, "mean_absolute_difference_as_percent_of_the_mean_size": 7.3, "mean_absolute_difference_in_changes_between_members_as_percent_of_their_mean_size": 95.8}, "RPBE against r²SCAN": {"on_each_member's_sign": {"agree": 5, "disagree": 0}, "on_each_pair's_order": {"agree": 8, "disagree": 1, "too_close_to_tell": 1}, "mean_difference": -0.28, "mean_absolute_difference_as_percent_of_the_mean_size": 11.9, "mean_absolute_difference_in_changes_between_members_as_percent_of_their_mean_size": 34.7}}}, {"quantity": "the work of separation, in J/m²", "methods_and_checks": [{"for": ["HfN", "TiC", "TiN", "ZrN"], "about": "DFT at 0 K in the DFT code, on the lowest form that a search with potentials found, but for any that was set aside. r²SCAN relaxed it, and PBEsol and RPBE are single points, scaled to their own bulk volumes. The boundary has the crystal's own composition. The parted faces keep the boundary's repeat, with no larger reconstruction, and may keep part of the boundary. A larger repeat or a further search may find a weaker cut. Our energies of conducting compounds' boundaries have no lab check, as we found no usable measurement."}, {"for": ["MgO"], "about": "DFT at 0 K in the DFT code, on the lowest form that a search with potentials found, but for any that was set aside. r²SCAN relaxed it, and HSE06 and PBEsol are single points, scaled to their own bulk volumes. The boundary has the crystal's own composition. The parted faces keep the boundary's repeat, with no larger reconstruction, and may keep part of the boundary. A larger repeat or a further search may find a weaker cut. Too few measurements could be compared to pass or fail our energies of oxides' boundaries. The mean error of r²SCAN was 0.83 J/m² for 2 loosely measured polycrystals, MgO and Al₂O₃ (45% of their size). Two or three ordered boundaries stood for each."}, {"for": ["TaC"], "about": "DFT at 0 K in the DFT code, on the lowest form that a search with potentials found, but for any that was set aside. r²SCAN relaxed it, and PBEsol and RPBE are single points, scaled to their own bulk volumes. The boundary has the crystal's own composition. The parted faces keep the boundary's repeat, or a small multiple of it, with no larger reconstruction, and may keep part of the boundary. A larger repeat or a further search may find a weaker cut. Our energies of conducting compounds' boundaries have no lab check, as we found no usable measurement."}], "members": [{"member": "HfN", "r²SCAN": 2.82, "PBEsol": 3.09, "RPBE": 2.22}, {"member": "MgO", "r²SCAN": 2.17, "HSE06": 1.94, "PBEsol": 2.05}, {"member": "TaC", "r²SCAN": 3.7, "PBEsol": 3.96, "RPBE": 3.08}, {"member": "TiC", "r²SCAN": 3.96, "PBEsol": 4.21, "RPBE": 3.26}, {"member": "TiN", "r²SCAN": 2.92, "PBEsol": 3.08, "RPBE": 2.06}, {"member": "ZrN", "r²SCAN": 2.7, "PBEsol": 2.91, "RPBE": 2.03}], "agreement": {"margin": 0.04, "all methods": {"on_each_member's_sign": {"agree": 6, "disagree": 0}, "on_each_pair's_order": {"agree": 13, "disagree": 1, "too_close_to_tell": 1}}, "PBEsol against r²SCAN": {"on_each_member's_sign": {"agree": 6, "disagree": 0}, "on_each_pair's_order": {"agree": 14, "disagree": 0, "too_close_to_tell": 1}, "mean_difference": 0.172, "mean_absolute_difference_as_percent_of_the_mean_size": 7.0, "mean_absolute_difference_in_changes_between_members_as_percent_of_their_mean_size": 19.0}, "RPBE against r²SCAN": {"on_each_member's_sign": {"agree": 5, "disagree": 0}, "on_each_pair's_order": {"agree": 8, "disagree": 1, "too_close_to_tell": 1}, "mean_difference": -0.69, "mean_absolute_difference_as_percent_of_the_mean_size": 21.4, "mean_absolute_difference_in_changes_between_members_as_percent_of_their_mean_size": 17.6}}}, {"quantity": "the excess volume, in Å³/Å²", "methods_and_checks": [{"for": ["HfN", "TiC", "TiN", "ZrN"], "about": "DFT at 0 K in the DFT code, on the lowest form that a search with potentials found, but for any that was set aside. r²SCAN relaxed it, and PBEsol and RPBE are single points, scaled to their own bulk volumes. The boundary has the crystal's own composition. The parted faces keep the boundary's repeat, with no larger reconstruction, and may keep part of the boundary. A larger repeat or a further search may find a weaker cut. Our energies of conducting compounds' boundaries have no lab check, as we found no usable measurement."}, {"for": ["MgO"], "about": "DFT at 0 K in the DFT code, on the lowest form that a search with potentials found, but for any that was set aside. r²SCAN relaxed it, and HSE06 and PBEsol are single points, scaled to their own bulk volumes. The boundary has the crystal's own composition. The parted faces keep the boundary's repeat, with no larger reconstruction, and may keep part of the boundary. A larger repeat or a further search may find a weaker cut. Too few measurements could be compared to pass or fail our energies of oxides' boundaries. The mean error of r²SCAN was 0.83 J/m² for 2 loosely measured polycrystals, MgO and Al₂O₃ (45% of their size). Two or three ordered boundaries stood for each."}, {"for": ["TaC"], "about": "DFT at 0 K in the DFT code, on the lowest form that a search with potentials found, but for any that was set aside. r²SCAN relaxed it, and PBEsol and RPBE are single points, scaled to their own bulk volumes. The boundary has the crystal's own composition. The parted faces keep the boundary's repeat, or a small multiple of it, with no larger reconstruction, and may keep part of the boundary. A larger repeat or a further search may find a weaker cut. Our energies of conducting compounds' boundaries have no lab check, as we found no usable measurement."}], "members": [{"member": "HfN", "r²SCAN": 0.66}, {"member": "MgO", "r²SCAN": 0.53}, {"member": "TaC", "r²SCAN": 0.64}, {"member": "TiC", "r²SCAN": 0.33}, {"member": "TiN", "r²SCAN": 0.44}, {"member": "ZrN", "r²SCAN": 0.5}]}]}